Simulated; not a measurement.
{"formula": "Ag6CdTe4", "space_group": "I-42m", "property": "Bader charges", "method": {"name": "r²SCAN+rVV10, with Bader's analysis of the density", "program": "our DFT code", "known_error": "In our tests on over 100 crystals, our DFT code's and VASP's mean charges of an element differed by 0.01 e in the median, and by about 0.3 e at most, in perchlorates, where our DFT code's match a calculation with all the electrons."}, "notes": ["A Bader charge is not an oxidation state: in a salt it's usually smaller, and in an alloy it also counts how the atoms share the space.", "Our own script averages the atoms' charges, and gives any maximum of the density on a bond between two like atoms of a non-metal or metalloid to those atoms.", "Electrons between the atoms, as in an electride, count as an atom's unless the density has a maximum there.", "The values leave out spin–orbit coupling.", "The remaining notes are on the crystal's structure and ground state.", "r²SCAN+rVV10 puts Cu's and Ag's filled d levels too high, so such a compound's gap is typically 0.6 to 1.1 eV too narrow, and can close."], "values": {"mean_charges_e": {"Ag": 0.17, "Cd": 0.61, "Te": -0.41}, "mean_basin_volumes_Å3": {"Ag": 19.4, "Cd": 20.9, "Te": 32.3}}, "structure": {"cell": {"a": 6.979, "c": 10.932}, "sites": [["Ag", "4c", 0, 0.5, 0], ["Ag", "8i", 0.1463, 0.1463, 0.3953], ["Cd", "2a", 0, 0, 0], ["Te", "8i", 0.241, 0.241, 0.1486]], "relaxed_in": "r²SCAN+rVV10", "starting_structure": "a calculated one from the Alexandria database"}, "ground_state": {"method": "r²SCAN+rVV10", "program": "our DFT code", "energy_above_hull_meV_per_atom": 44, "magnetic_order": "none"}, "run_times": {"this_property": ["Our DFT code, r²SCAN+rVV10 single point with Bader charges (11 atoms, 7×7×7 k-mesh): 42 s on 4 vCPUs (AMD EPYC)."]}}